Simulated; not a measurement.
{"formula": "MgIn12Ga7", "space_group": "R-3", "property": "Bader charges", "method": {"name": "r²SCAN, with Bader's analysis of the density", "program": "our DFT code", "known_error": "In our tests on over 100 crystals, our DFT code's and VASP's mean charges of an element differed by 0.01 e in the median, and by about 0.3 e at most, in perchlorates, where our DFT code's match a calculation with all the electrons."}, "notes": ["Sites are numbered by element in the order of the structure's list, and are given only where an element's atoms differ by 0.05 e or more.", "A Bader charge is not an oxidation state: in a salt it's usually smaller, and in an alloy it also counts how the atoms share the space.", "Our own script averages the atoms' charges, and gives any maximum of the density on a bond between two like atoms of a non-metal or metalloid to those atoms.", "Electrons between the atoms, as in an electride, count as an atom's unless the density has a maximum there."], "caution": "The crystal's structure or ground state is in some doubt; see the notes after the results.", "values": {"mean_charges_e": {"Mg": 1.54, "In": 0.04, "Ga": -0.29}, "charges_of_unlike_sites_e": {"In1": 0.0, "In2": 0.08, "Ga1": -0.02, "Ga2": -0.34}, "mean_basin_volumes_Å3": {"Mg": 7.0, "In": 25.9, "Ga": 21.6}}, "structure": {"cell": {"a": 15.227, "c": 7.019}, "sites": [["Mg", "3a", 0, 0, 0], ["In", "18f", 0.0741, 0.2292, 0.8828], ["In", "18f", 0.04, 0.6151, 0.1205], ["Ga", "3b", 0, 0, 0.5], ["Ga", "18f", 0.0482, 0.1641, 0.2869]], "relaxed_in": "r²SCAN", "starting_structure": "a calculated one from the Alexandria database"}, "ground_state": {"method": "r²SCAN", "program": "our DFT code", "energy_above_hull_meV_per_atom": 60, "magnetic_order": "none"}, "notes_on_the_results": {"notes": ["The remaining notes are on the crystal's structure and ground state.", "The crystal's relaxation moved far from the starting structure."]}, "run_times": {"this_property": ["Our DFT code, r²SCAN single point with Bader charges (20 atoms, 250 k-points): 51 s on 16 vCPUs (Intel Xeon)."]}}